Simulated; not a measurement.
{"formula": "YMnFeO5", "space_group": "Pbam", "property": "Bader charges", "method": {"name": "r²SCAN+U (U = 1.7 eV on Mn and 2.5 eV on Fe), with Bader's analysis of the density", "program": "our DFT code", "known_error": "In our tests on over 100 crystals, our DFT code's and VASP's mean charges of an element differed by 0.01 e in the median, and by about 0.3 e at most, in perchlorates, where our DFT code's match a calculation with all the electrons."}, "notes": ["Sites are numbered by element in the order of the structure's list, and are given only where an element's atoms differ by 0.05 e or more.", "A Bader charge is not an oxidation state: in a salt it's usually smaller, and in an alloy it also counts how the atoms share the space.", "Our own script averages the atoms' charges, and gives any maximum of the density on a bond between two like atoms of a non-metal or metalloid to those atoms.", "The remaining notes are on the crystal's structure and ground state.", "In our tests on oxides, the gap in r²SCAN with a U missed measured ones by 0.5 eV on average, and was about as often too wide as too narrow.", "r²SCAN+U can choose the wrong magnetic order, or give one to a crystal that really has none."], "structure": {"cell": {"a": 7.28, "b": 8.53, "c": 5.704}, "sites": [["Y", "4g", 0.1333, 0.3312, 0], ["Mn", "4e", 0, 0, 0.2502], ["Fe", "4h", 0.1092, 0.6465, 0.5], ["O", "4f", 0, 0.5, 0.2656], ["O", "4g", 0.1602, 0.0575, 0], ["O", "4h", 0.1495, 0.0686, 0.5], ["O", "8i", 0.1049, 0.7977, 0.2409]], "relaxed_in": "r²SCAN+U (U = 1.7 eV on Mn and 2.5 eV on Fe)", "starting_structure": "a calculated one from the Materials Project"}, "values": {"mean_charges_e": {"Y": 2.28, "Mn": 2.01, "Fe": 1.89, "O": -1.24}, "charges_of_unlike_sites_e": {"O1": -1.34, "O2": -1.17, "O3": -1.15, "O4": -1.26}, "mean_basin_volumes_Å3": {"Y": 12.1, "Mn": 6.5, "Fe": 8.6, "O": 12.3}}, "ground_state": {"method": "r²SCAN+U", "program": "our DFT code", "energy_above_hull_meV_per_atom": 0, "magnetic_order": "ferrimagnetic"}, "run_times": {"this_property": ["Our DFT code, r²SCAN+U single point with Bader charges (32 atoms, 120 k-points, spin-polarised): 74 s on 16 vCPUs (AMD EPYC)."]}}